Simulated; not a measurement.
{"formula": "LaFe12O19", "space_group": "P6_3/mmc", "property": "phonon spectrum", "method": {"name": "harmonic phonons by finite displacements in r²SCAN+U", "program": "Our DFT code for the forces and phonopy 4.13 for the interpolation, with our own scripts for the force constants and sums", "known_error": "In our tests of r²SCAN, 11 of 136 crystals with a measured structure had an imaginary mode, and in 7 crystals whose lowest mode was at 20i to 73i cm⁻¹, VASP's lay within 9 cm⁻¹ of it."}, "notes": ["The force constants are from frozen waves at 4 distinct wavevectors, on a superlattice that is at least 11 Å across.", "The LO–TO splitting is from Born charges and ε∞ found by perturbation theory in our DFT code with PBEsol+U, on the crystal as relaxed in PBEsol+U, with a U of 3.5 eV on Fe, so the longitudinal modes and the highest frequency are less sure than the rest.", "The zone's boundary is listed only where a wave doubles the cell.", "The forces are those of its calculated ferrimagnetic order at 0 K.", "The dispersion's lines are in the reciprocal axes of the conventional cell, and run from Γ up to the wave that doubles the primitive cell. A point with * is interpolated, which is least sure for the lowest branches, and can make a real mode imaginary. At ζ = 0 the longitudinal modes have their shift for that direction. Only the lowest and the highest modes are listed, and … stands for the rest.", "A negative frequency is an imaginary one.", "The remaining notes are on the crystal's structure and ground state.", "In our tests on oxides, the gap in r²SCAN with a U missed measured ones by 0.5 eV on average, and was about as often too wide as too narrow.", "r²SCAN+U can choose the wrong magnetic order, or give one to a crystal that really has none."], "caution": "Some of these results are doubtful; see the notes after them.", "structure": {"cell": {"a": 5.913, "c": 22.806}, "sites": [["La", "2c", "1/3", "2/3", 0.25], ["Fe", "2a", 0, 0, 0], ["Fe", "2b", 0, 0, 0.25], ["Fe", "4f", "1/3", "2/3", 0.5279], ["Fe", "4f", "1/3", "2/3", 0.6897], ["Fe", "12k", 0.1676, 0.3352, 0.1087], ["O", "4e", 0, 0, 0.1539], ["O", "4f", "1/3", "2/3", 0.0563], ["O", "6h", 0.8182, 0.6364, 0.25], ["O", "12k", 0.1611, 0.3222, 0.5561], ["O", "12k", 0.4899, 0.9798, 0.1558]], "relaxed_in": "r²SCAN+U (U = 2.5 eV on Fe)", "starting_structure": "a calculated one from the Materials Project"}, "values": {"has_imaginary_modes": true, "most_imaginary_frequency_cm-1": -62, "most_imaginary_at": "M", "highest_frequency_cm-1": 729, "optical_frequencies_at_gamma_cm-1": [-54, -54, -52, -52, -48, -48, 53, 53, 55, 55, 76, 78, 88, 88, 106, 107, 121, 121, 127, 135, 135, 142, 142, 142, 142, 145, 145, 149, 159, 159, 168, 168, 173, 173, 176, 176, 179, 179, 186, 186, 187, 187, 192, 201, 203, 205, 205, 207, 209, 209, 211, 211, 212, 212, 214, 215, 240, 240, 246, 246, 254, 258, 258, 270, 270, 274, 274, 286, 286, 290, 293, 293, 294, 295, 295, 297, 297, 300, 300, 300, 300, 307, 307, 313, 316, 316, 323, 324, 326, 334, 334, 341, 347, 349, 349, 352, 352, 353, 360, 360, 365, 365, 365, 369, 371, 371, 381, 381, 381, 381, 388, 388, 396, 396, 405, 405, 406, 406, 406, 406, 407, 407, 414, 414, 415, 417, 417, 422, 431, 436, 440, 450, 450, 451, 451, 453, 455, 457, 461, 461, 463, 463, 490, 490, 495, 496, 514, 514, 514, 514, 516, 518, 518, 518, 518, 553, 553, 559, 559, 560, 560, 567, 567, 589, 589, 590, 590, 590, 591, 591, 604, 604, 605, 605, 605, 605, 607, 607, 637, 671, 677, 678, 682, 684, 684, 692, 693, 724, 724], "frequencies_at_zone_boundary_cm-1": {"M": [-62, -61, 75, 76, 78, 79, 83, 85, 87, 89, 109, 114, 122, 126, 127, 127, 130, 131, 134, 134, 135, 137, 139, 140, 146, 150, 151, 152, 163, 163, 165, 166, 166, 169, 175, 178, 188, 194, 196, 198, 198, 199, 199, 208, 211, 213, 214, 216, 224, 226, 227, 237, 238, 238, 239, 240, 244, 247, 247, 249, 254, 256, 258, 259, 260, 260, 261, 265, 266, 268, 272, 277, 280, 287, 287, 288, 289, 290, 294, 297, 298, 301, 303, 304, 304, 306, 307, 307, 320, 324, 324, 326, 331, 334, 339, 342, 342, 347, 347, 349, 349, 351, 351, 360, 361, 364, 369, 372, 373, 376, 378, 380, 381, 385, 393, 393, 395, 396, 400, 402, 402, 404, 407, 409, 411, 411, 415, 420, 423, 428, 429, 433, 434, 435, 437, 443, 450, 452, 453, 455, 459, 460, 465, 475, 477, 486, 498, 499, 506, 510, 518, 520, 526, 527, 528, 529, 530, 534, 539, 545, 549, 551, 553, 554, 556, 559, 574, 574, 586, 587, 594, 595, 597, 598, 613, 617, 628, 635, 647, 653, 653, 654, 657, 664, 674, 675, 677, 682, 684, 689, 729, 729], "L": [-62, -62, 76, 76, 79, 79, 85, 85, 86, 86, 115, 115, 118, 118, 130, 130, 132, 132, 133, 133, 136, 136, 138, 138, 150, 150, 152, 152, 163, 163, 164, 164, 168, 168, 177, 177, 191, 191, 198, 198, 198, 198, 204, 204, 211, 211, 214, 214, 227, 227, 231, 231, 237, 237, 240, 240, 246, 246, 248, 248, 256, 256, 257, 257, 261, 261, 264, 264, 264, 264, 275, 275, 283, 283, 287, 287, 290, 290, 297, 297, 298, 298, 304, 304, 305, 305, 307, 307, 322, 322, 325, 325, 332, 332, 341, 341, 343, 343, 348, 348, 351, 351, 354, 354, 362, 362, 374, 374, 375, 375, 377, 377, 381, 381, 395, 395, 398, 398, 400, 400, 402, 402, 409, 409, 409, 409, 418, 418, 428, 428, 428, 428, 433, 433, 441, 441, 451, 451, 454, 454, 460, 460, 468, 468, 483, 483, 498, 498, 508, 508, 519, 519, 527, 527, 528, 528, 532, 532, 541, 541, 552, 552, 552, 552, 558, 558, 574, 574, 586, 586, 594, 594, 598, 598, 615, 615, 632, 632, 650, 650, 653, 653, 661, 661, 675, 675, 678, 678, 687, 687, 729, 729], "A": [-53, -53, -53, -53, -48, -48, 27, 27, 27, 27, 54, 54, 76, 76, 76, 76, 77, 77, 129, 129, 129, 129, 135, 135, 141, 141, 142, 142, 154, 154, 154, 154, 163, 163, 170, 170, 170, 170, 178, 178, 178, 178, 187, 187, 187, 187, 203, 203, 206, 206, 206, 206, 212, 212, 212, 212, 214, 214, 238, 238, 243, 243, 243, 243, 261, 261, 261, 261, 282, 282, 282, 282, 294, 294, 294, 294, 298, 298, 298, 298, 300, 300, 302, 302, 311, 311, 311, 311, 322, 322, 324, 324, 341, 341, 341, 341, 345, 345, 357, 357, 357, 357, 361, 361, 367, 367, 367, 367, 381, 381, 381, 381, 392, 392, 392, 392, 405, 405, 405, 405, 407, 407, 407, 407, 414, 414, 415, 415, 417, 417, 433, 433, 441, 441, 450, 450, 450, 450, 456, 456, 462, 462, 462, 462, 490, 490, 494, 494, 514, 514, 514, 514, 516, 516, 518, 518, 518, 518, 555, 555, 555, 555, 564, 564, 564, 564, 589, 589, 589, 589, 591, 591, 604, 604, 604, 604, 606, 606, 606, 606, 637, 637, 677, 677, 682, 682, 684, 684, 693, 693, 724, 724]}, "dispersion_cm-1": {"(ζ, 0, 0)": {"ζ = 0": [-54, -52, -52, -48, -48, -30, 0, 0, 0, 53, 53, 55, 55, 76, 78, 88, 88, 106, 107, 121, 121, 127, "…", 684, 692, 693, 724, 724], "ζ = 1/4*": [-61, -61, 46, 50, 51, 56, 59, 76, 77, 80, 81, 82, 88, 95, 106, "…", 678, 689, 690, 727, 727], "ζ = 1/2": [-62, -61, 75, 76, 78, 79, 83, 85, 87, 89, 109, 114, 122, 126, 127, "…", 682, 684, 689, 729, 729]}, "(ζ, ζ, 0)": {"ζ = 0": [-54, -52, -52, -48, -48, -30, 0, 0, 0, 53, 53, 55, 55, 76, 78, 88, 88, 106, 107, 121, 121, 127, "…", 684, 692, 693, 724, 724], "ζ = 1/3*": [27, 36, 40, 40, 77, 77, 84, 86, 117, 122, 122, 126, 126, 127, 133, 135, 135, 140, 140, 145, 145, 146, 146, "…", 672, 673, 681, 682, 728, 728], "ζ = 1/2": [-62, -61, 75, 76, 78, 79, 83, 85, 87, 89, 109, 114, 122, 126, 127, "…", 682, 684, 689, 729, 729]}, "(0, 0, ζ)": {"ζ = 0": [-54, -54, -52, -52, -48, -48, 0, 0, 0, 53, 53, 55, 55, 76, 78, 88, 88, 106, 107, 121, 121, 135, 135, "…", 684, 692, 693, 724, 724], "ζ = 1/4*": [-54, -54, -53, -53, -48, -48, 14, 14, 28, 41, 41, 66, 66, 76, 78, 82, 85, 85, 124, 124, 129, 135, "…", 685, 693, 693, 724, 724], "ζ = 1/2": [-53, -53, -53, -53, -48, -48, 27, 27, 27, 27, 54, 54, 76, 76, 76, 76, 77, 77, 129, 129, 129, 129, 135, 135, 141, 141, 142, 142, 154, 154, 154, 154, 163, 163, 170, 170, 170, 170, 178, 178, 178, 178, 187, 187, 187, 187, "…", 677, 677, 682, 682, 684, 684, 693, 693, 724, 724]}}, "density_of_states": {"bin_width_cm-1": 40, "percent_of_modes": [0, 3, 3, 8, 8, 7, 7, 9, 9, 7, 8, 6, 4, 6, 5, 2, 5, 1, 1], "percent_imaginary": 1.2}, "mean_frequency_cm-1": null, "zero_point_energy_meV_per_atom": null, "vibrational_entropy_J_per_K_mol_atoms": null, "isochoric_heat_capacity_J_per_K_mol_atoms": null}, "ground_state": {"method": "r²SCAN+U", "program": "our DFT code", "energy_above_hull_meV_per_atom": 24, "magnetic_order": "ferrimagnetic"}, "notes_on_the_results": {"notes": ["Those differ slightly, which adds to the error of any difference between the runs, and can by itself fail a check.", "There are imaginary modes at 4 of the 4 wavevectors that were calculated. The lowest calculated mode is 62i cm⁻¹ at M. It has 77% of its kinetic energy on La and 19% on O, and moves the atoms mostly perpendicular to c. O moves furthest. So the crystal would distort at 0 K, unless zero-point motion prevents it. Heat can make such a structure stable, which harmonic phonons can't show.", "The optical frequencies at Γ are without the shift of the longitudinal modes, which takes none above the highest.", "The sums over the modes don't count as values, since they need every mode to be real. With every imaginary mode, which is 1.2% of all, taken as a real one of the same size, the sums over the zone give a mean frequency of 352 cm⁻¹, a zero-point energy of 65.5 meV per atom, and at 298 K an entropy of 18.9 and a heat capacity of 19.3 J/(K·mol of atoms). The lowest gap in the spectrum runs from 693 to 724 cm⁻¹."]}, "run_times": {"this_property": ["Our DFT code, r²SCAN+U single point, 27 runs (64 atoms, 96 k-points, spin-polarised): 54 s to 16 min each on 16 vCPUs, summing to 4.6 h.", "Our DFT code, r²SCAN+U single point, 72 runs (128 atoms, 48 k-points, spin-polarised): 10 to 72 min each on 32 vCPUs, summing to 31 h.", "Our DFT code, r²SCAN+U single point, 2 runs (64 atoms, 96 k-points, spin-polarised): 22 to 26 min each on 32 vCPUs (AMD EPYC).", "Our DFT code, PBEsol+U single point, 2 runs (64 atoms, 16 k-points, spin-polarised): 39 to 82 s each on 4 vCPUs.", "Our DFT code, PBEsol+U single point, 4 runs (64 atoms, spin-polarised): from 26 s (16 k-points) to 73 s (96 k-points) on 16 vCPUs, summing to 3.3 min.", "Our DFT code, PBEsol+U search for the lowest filling of the orbitals, 2 runs (64 atoms, 9 k-points, spin-polarised, light settings): 12 to 13 min each on 16 vCPUs (AMD EPYC).", "Our DFT code, PBEsol+U relaxation, 2 runs (64 atoms, spin-polarised): 90 s (30 k-points, 6 steps) and 5.6 min (50 k-points, 9 steps) on 16 vCPUs.", "Our DFT code, PBEsol+U single point with band energies, 2 runs (64 atoms, 60 k-points, spin-polarised): 47 s (bands at 16 k-points) and 78 s (bands at 55 k-points) on 16 vCPUs (AMD EPYC).", "Our DFT code, PBEsol+U DFPT permittivity and Born charges with their ground state (64 atoms, 60 k-points, further k-points of its own for the field's response, spin-polarised): 37 min on 16 vCPUs (AMD EPYC).", "phonopy, phonon spectrum and thermal properties from given force constants (64 atoms): 14 s on 4 vCPUs (AMD EPYC).", "phonopy, phonon density of states from given force constants (64 atoms): 5 s on 4 vCPUs (AMD EPYC).", "phonopy, phonon dispersion from given force constants (64 atoms): 3 s on 4 vCPUs (AMD EPYC).", "Together these used 1098 vCPU-hours."]}}